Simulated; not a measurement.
{"material": "amorphous SiO₂/largely crystalline HfO₂ with an oxide layer of 75% Sm and 25% Rb", "family": "dipole layers between amorphous silica and largely crystalline hafnia", "design": {"dopant": "Rb", "codopant": "Sm", "share": 75}, "added_cations_1e14_per_cm2": {"Rb": 1.81, "Sm": 5.44}, "method": "Learned potentials made this structure. NEP89 quenched the two films, and PET-MAD relaxed them, and then, with every mass set to 25 u, melted the middle of the stack at 5000 K, held it at 3200 K for 4.5 ps, cooled it to 1400 K in 9 ps and then to 100 K, and relaxed it. r²SCAN in our DFT code at 500 eV (PAW, Γ point, dipole correction) then relaxed it for up to 12 steps, towards 0.12 eV/Å. Atoms tagged 0 stayed where the potentials put them, and those tagged 2 moved as one body. The undoped stacks' and crystalline oxides' values were calculated beforehand in our DFT code, with the same PAW files. A threshold shift is the vacuum step of a blank, which is the same stack with a layer of HfO₂, less this stack's. The learned potential is poor for open 4f shells, so it melted Y in place of Sm, and only the DFT relaxation tells the two apart. There Sm is trivalent, with its 4f electrons held in the core, so their levels are left out of the gap.", "check_against_measurements": "This method missed its check: for six elements, differences between mean shifts were 0.32 V off, where 0.25 was allowed and predicting no change gives 0.44. That supports a large change's direction, and not its size. The other quantities are unchecked. No measured shift was compared for Rb. No measured shift was compared for Sm.", "limits": "There is no silicon channel, gate metal or fixed charge, and the layer was put at the interface by hand. The potentials have no explicit long-range electrostatics. PET-MAD's energies favour large dipoles more than r²SCAN's do, so it probably exaggerates differences between layers. The slab's free faces can set its gap. The melt's height is fixed by an assumed volume for each oxide, which the added thickness mostly repeats.", "note": "This is one small glass. Its step scatters from glass to glass by 0.6 to 1.2 V, depending on the layer, so only the mean of many is a prediction. A state's shares are as our DFT code divides it among the atoms, and another division would give other shares.", "caution": "Some of these results are doubtful; see the notes after them.", "zero_of_the_shifts": "The blank only adds HfO₂ to HfO₂, which should shift nothing, yet its vacuum step lies 0.26 ± 0.05 V from that of the stack with no layer, for an unknown cause. So the zero of these shifts is unsure by about that much, and those from the blank were mostly more negative than the measured ones.", "threshold_shift_of_all_cells_V": {"mean": -0.799, "standard_error": 0.088, "cells": 126, "mean_from_the_stack_with_no_layer": -0.53}, "r2SCAN": {"vacuum_step_hafnia_less_silica_eV": -2.814, "slab_gap_eV": 2.132, "highest_filled_state_shares": {"Si": 0.08, "O": 0.92, "Hf": 0.0, "Rb": 0.0, "Sm": 0.0}, "lowest_empty_state_shares": {"Si": 0.0, "O": 0.44, "Hf": 0.56, "Rb": 0.0, "Sm": 0.0}, "threshold_shift_V": 2.193, "largest_force_left_eV_per_angstrom": 0.071, "dopants": {"Rb": {"effective_coordination_number": 7.75, "oxygen_bond_angstrom": 2.974, "share_of_its_oxygens_on_Si": 0.67, "share_of_its_oxygens_on_Hf": 0.33}, "Sm": {"effective_coordination_number": 5.31, "oxygen_bond_angstrom": 2.331, "share_of_its_oxygens_on_Si": 0.37, "share_of_its_oxygens_on_Hf": 0.63}}, "Si_O_Si_bridges": 43, "oxygens_on_one_Si": 10, "O_O_bonds": 0}, "structure_from_the_learned_potentials": {"cell_angstrom": [10.5, 10.5, 30.0], "elements": "Si O O Si Si O O O O Si O O O Si O Si O Si O O O O Si O Si Si Si Si O O Si O O O Si Si Si Si O O O O Si O O O Si O O O O O O O O Si O O O O O O O O O Si O Si O Si O Si O O O Hf O O Hf O Hf Hf Hf O O Hf Hf O Hf O O O Hf O Hf O O O O O Hf Hf O O Hf O Hf O O O O O O Hf Hf O O Hf O O O O O Hf O Hf O O O Hf O Hf O O O Hf Hf O O Hf O O O O O O O O Rb O Sm O Sm Rb Sm Sm O Sm O Sm O O", "tags": "011110101110101011011100011100110011010010000101001111111101111000100001212211212121211222211211112122212211112111122122121122222212211212112121111111111111111111", "positions_angstrom": [[6.169, 8.598, 8.782], [1.379, 0.12, 11.507], [9.731, 3.154, 9.95], [10.398, 10.012, 11.253], [5.863, 4.945, 14.549], [3.147, 6.063, 7.023], [9.639, 7.855, 15.264], [7.966, 6.501, 6.28], [5.382, 8.408, 10.236], [7.015, 3.96, 12.088], [1.354, 3.342, 13.909], [3.481, 0.656, 8.443], [4.455, 5.344, 13.848], [1.668, 5.991, 7.713], [5.7, 3.164, 11.782], [1.436, 3.488, 6.414], [2.886, 2.352, 15.949], [1.76, 2.055, 14.809], [7.749, 8.847, 8.974], [2.716, 8.732, 10.237], [5.007, 1.364, 10.409], [1.412, 8.929, 7.785], [9.06, 3.06, 6.76], [9.16, 4.525, 7.404], [2.323, 1.757, 8.631], [9.193, 3.85, 11.265], [3.622, 5.584, 12.456], [1.623, 8.28, 9.151], [2.502, 4.258, 5.401], [5.231, 5.897, 5.623], [8.903, 7.909, 9.687], [8.321, 2.92, 12.336], [0.892, 1.212, 9.152], [1.892, 6.64, 9.193], [4.011, 8.468, 11.14], [0.857, 4.749, 13.287], [6.396, 6.218, 6.767], [2.713, 0.454, 12.379], [6.425, 4.864, 7.704], [9.197, 1.808, 7.793], [6.981, 5.06, 13.321], [5.918, 7.503, 7.623], [6.14, 3.351, 7.127], [2.119, 2.193, 7.078], [5.834, 2.175, 8.197], [3.024, 2.798, 9.698], [3.899, 4.96, 6.05], [3.831, 9.746, 12.213], [10.445, 3.09, 5.819], [4.702, 3.563, 6.378], [0.474, 1.537, 15.642], [3.332, 1.919, 12.186], [7.872, 4.765, 10.925], [10.425, 4.561, 11.988], [4.016, 7.067, 11.93], [4.128, 2.78, 11.008], [3.726, 4.41, 11.375], [9.399, 0.581, 10.442], [7.493, 2.953, 6.245], [6.404, 6.053, 15.627], [8.431, 7.517, 11.139], [10.458, 8.703, 10.093], [2.081, 0.656, 13.915], [9.209, 6.753, 8.611], [0.376, 6.528, 6.793], [5.028, 0.92, 8.861], [9.879, 9.497, 12.71], [9.854, 1.72, 9.276], [5.696, 10.062, 8.361], [9.309, 6.097, 7.163], [1.32, 4.409, 7.774], [0.336, 6.751, 15.463], [7.213, 10.073, 22.781], [5.426, 3.572, 20.936], [1.959, 2.337, 24.547], [5.464, 3.709, 23.072], [5.517, 6.782, 19.563], [7.36, 10.251, 19.351], [3.715, 6.292, 24.174], [2.089, 9.022, 20.996], [1.963, 3.707, 23.074], [5.266, 10.364, 18.776], [8.962, 8.959, 23.074], [5.346, 1.097, 20.423], [5.466, 5.147, 24.598], [7.369, 1.738, 20.558], [10.044, 6.516, 20.682], [7.212, 7.547, 22.59], [0.215, 6.294, 24.174], [0.21, 7.546, 22.59], [8.963, 7.588, 24.547], [5.462, 8.901, 20.865], [0.306, 9.744, 20.24], [5.465, 10.397, 24.597], [2.992, 8.271, 16.569], [3.802, 8.9, 18.605], [8.276, 6.449, 19.876], [8.781, 3.352, 21.01], [1.96, 7.587, 24.549], [0.138, 4.804, 19.811], [1.962, 8.958, 23.076], [7.215, 6.294, 24.173], [3.708, 7.546, 22.591], [5.79, 0.56, 16.991], [0.213, 1.044, 24.172], [0.213, 10.072, 22.784], [0.106, 2.734, 20.375], [4.847, 8.309, 16.038], [1.599, 1.07, 20.1], [5.647, 4.702, 17.903], [0.209, 2.296, 22.588], [0.651, 7.513, 19.492], [3.38, 3.628, 18.869], [4.761, 4.9, 19.689], [7.224, 8.12, 19.973], [8.963, 10.397, 24.598], [3.706, 2.296, 22.588], [5.522, 6.703, 17.298], [0.215, 4.823, 22.785], [1.964, 10.396, 24.598], [1.98, 3.414, 21.037], [5.46, 2.339, 24.543], [3.107, 6.046, 20.185], [3.698, 7.911, 20.401], [1.966, 5.146, 24.599], [3.714, 1.045, 24.172], [8.96, 2.339, 24.543], [3.713, 4.822, 22.784], [5.461, 7.588, 24.546], [8.963, 3.71, 23.072], [3.736, 1.184, 18.509], [7.214, 1.045, 24.17], [3.712, 10.072, 22.784], [9.36, 0.916, 20.405], [1.706, 7.589, 15.16], [5.462, 8.96, 23.073], [3.436, 2.101, 20.384], [7.209, 2.298, 22.587], [10.33, 2.342, 18.352], [8.872, 0.85, 18.115], [8.964, 5.147, 24.598], [9.111, 8.695, 20.922], [7.214, 4.824, 22.782], [1.893, 9.888, 16.472], [2.071, 5.7, 12.913], [0.476, 5.975, 16.849], [7.176, 8.834, 13.932], [6.818, 8.199, 17.913], [8.566, 4.623, 17.547], [7.491, 2.282, 18.675], [1.656, 1.157, 17.649], [8.732, 0.062, 16.3], [0.12, 9.911, 15.026], [6.908, 0.371, 12.075], [6.888, 9.402, 15.9], [4.872, 2.677, 16.929], [5.811, 3.489, 15.206], [1.735, 5.464, 18.509], [0.0, 10.098, 18.366], [8.484, 7.44, 13.246], [10.416, 5.651, 14.288], [3.48, 6.464, 17.425]]}, "structure_after_r2SCAN": {"cell_angstrom": [10.5, 10.5, 30.0], "elements": "Si O O Si Si O O O O Si O O O Si O Si O Si O O O O Si O Si Si Si Si O O Si O O O Si Si Si Si O O O O Si O O O Si O O O O O O O O Si O O O O O O O O O Si O Si O Si O Si O O O Hf O O Hf O Hf Hf Hf O O Hf Hf O Hf O O O Hf O Hf O O O O O Hf Hf O O Hf O Hf O O O O O O Hf Hf O O Hf O O O O O Hf O Hf O O O Hf O Hf O O O Hf Hf O O Hf O O O O O O O O Rb O Sm O Sm Rb Sm Sm O Sm O Sm O O", "tags": "011110101110101011011100011100110011010010000101001111111101111000100001212211212121211222211211112122212211112111122122121122222212211212112121111111111111111111", "positions_angstrom": [[6.169, 8.598, 8.782], [1.358, 0.046, 11.467], [9.459, 3.132, 9.912], [10.358, 10.001, 11.233], [5.598, 4.675, 14.731], [3.147, 6.063, 7.023], [8.846, 7.411, 15.19], [7.966, 6.501, 6.28], [5.373, 8.36, 10.248], [6.972, 3.7, 12.34], [1.162, 3.202, 13.96], [3.481, 0.656, 8.443], [4.359, 5.244, 13.872], [1.668, 5.991, 7.713], [5.633, 3.013, 11.959], [1.436, 3.488, 6.414], [2.444, 2.108, 16.033], [1.446, 1.824, 14.778], [7.749, 8.847, 8.974], [2.732, 8.71, 10.225], [5.009, 1.35, 10.415], [1.409, 8.937, 7.787], [9.06, 3.06, 6.76], [9.16, 4.525, 7.404], [2.323, 1.757, 8.631], [9.117, 3.717, 11.334], [3.529, 5.495, 12.481], [1.632, 8.281, 9.137], [2.502, 4.258, 5.401], [5.231, 5.897, 5.623], [8.928, 7.93, 9.65], [8.307, 2.706, 12.387], [0.892, 1.212, 9.152], [1.892, 6.64, 9.193], [3.989, 8.395, 11.154], [0.74, 4.592, 13.262], [6.396, 6.218, 6.767], [2.653, 0.356, 12.392], [6.425, 4.864, 7.704], [9.197, 1.808, 7.793], [6.886, 4.68, 13.668], [5.918, 7.503, 7.623], [6.14, 3.351, 7.127], [2.119, 2.193, 7.078], [5.834, 2.175, 8.197], [3.003, 2.771, 9.727], [3.899, 4.96, 6.05], [3.787, 9.654, 12.25], [10.445, 3.09, 5.819], [4.702, 3.563, 6.378], [0.082, 1.269, 15.458], [3.266, 1.821, 12.193], [7.812, 4.752, 11.33], [10.484, 4.314, 11.873], [3.926, 6.975, 11.935], [4.081, 2.692, 11.05], [3.73, 4.332, 11.414], [9.39, 0.58, 10.417], [7.493, 2.953, 6.245], [6.017, 5.777, 15.879], [8.432, 7.504, 11.077], [10.447, 8.701, 10.084], [1.987, 0.525, 13.898], [9.209, 6.753, 8.611], [0.376, 6.528, 6.793], [5.028, 0.92, 8.861], [9.758, 9.57, 12.667], [9.854, 1.72, 9.276], [5.696, 10.062, 8.361], [9.309, 6.097, 7.163], [1.32, 4.409, 7.774], [-0.406, 6.381, 15.437], [6.497, 9.485, 22.774], [4.611, 2.996, 20.93], [1.243, 1.749, 24.539], [4.748, 3.121, 23.064], [4.773, 6.206, 19.68], [6.753, 9.708, 19.449], [2.999, 5.704, 24.167], [1.361, 8.442, 20.988], [1.247, 3.119, 23.066], [4.723, 9.744, 18.739], [8.246, 8.371, 23.066], [4.723, 0.495, 20.459], [4.75, 4.559, 24.59], [6.708, 1.132, 20.55], [9.37, 5.999, 20.645], [6.496, 6.959, 22.582], [-0.501, 5.706, 24.167], [-0.506, 6.958, 22.582], [8.247, 7.0, 24.54], [4.741, 8.346, 20.902], [-0.371, 9.229, 20.158], [4.749, 9.809, 24.589], [2.4, 7.909, 16.608], [3.138, 8.334, 18.605], [7.583, 5.918, 19.87], [8.088, 2.768, 21.002], [1.244, 6.999, 24.542], [-0.56, 4.271, 19.832], [1.246, 8.37, 23.068], [6.499, 5.706, 24.166], [2.992, 6.958, 22.583], [5.362, -0.092, 17.002], [-0.503, 0.456, 24.164], [-0.503, 9.484, 22.776], [-0.57, 2.184, 20.374], [4.236, 7.802, 16.059], [0.944, 0.511, 20.067], [4.924, 4.239, 17.97], [-0.507, 1.708, 22.58], [-0.096, 7.004, 19.408], [2.645, 3.022, 18.855], [3.95, 4.347, 19.713], [6.539, 7.577, 20.111], [8.247, 9.809, 24.59], [2.99, 1.708, 22.58], [4.799, 6.243, 17.44], [-0.501, 4.235, 22.777], [1.248, 9.808, 24.59], [1.303, 2.83, 21.036], [4.744, 1.751, 24.535], [2.318, 5.519, 20.136], [2.981, 7.356, 20.407], [1.25, 4.558, 24.591], [2.998, 0.457, 24.165], [8.244, 1.751, 24.536], [2.997, 4.234, 22.776], [4.745, 7.0, 24.538], [8.247, 3.122, 23.064], [3.215, 0.605, 18.519], [6.498, 0.457, 24.163], [2.996, 9.484, 22.776], [8.732, 0.369, 20.368], [0.906, 7.337, 15.344], [4.746, 8.372, 23.065], [2.823, 1.503, 20.387], [6.493, 1.71, 22.579], [9.596, 1.854, 18.33], [8.195, 0.324, 18.054], [8.248, 4.559, 24.59], [8.435, 8.15, 20.934], [6.498, 4.236, 22.774], [1.496, 9.617, 16.39], [1.98, 5.561, 12.995], [-0.4, 5.445, 16.718], [6.624, 8.316, 13.669], [6.001, 7.766, 18.114], [7.827, 4.109, 17.64], [6.733, 1.72, 18.658], [1.105, 0.862, 17.606], [8.185, -0.353, 16.202], [-0.368, 9.568, 14.932], [6.893, 0.058, 11.984], [6.483, 8.604, 15.76], [4.513, 2.125, 16.996], [5.453, 3.213, 15.331], [0.992, 4.873, 18.342], [-0.656, 9.595, 18.281], [7.966, 6.812, 13.019], [10.083, 5.435, 14.076], [2.759, 5.998, 17.377]]}, "notes_on_the_results": {"known_limit": "Where our DFT code holds a lanthanide's 4f shell in the core, it uses pslibrary's PAW files with an added f projector. That projector was set by agreement with VASP, so a repeat in VASP isn't wholly independent. "}, "run_times": ["melt and quench of 2 cells with the learned potential PET-MAD, 64 runs (162 atoms): 2,104 to 6,999 s each on 4 vCPUs (AMD EPYC, Intel Xeon).", "r²SCAN relaxation in our DFT code, 127 runs (162 atoms): 196 to 1,359 s each on 16 vCPUs (AMD EPYC, Intel Xeon).", "HSE06 single point in our DFT code, 4 runs (162 atoms): 490 to 1,117 s each on 16 vCPUs (AMD EPYC, Intel Xeon)."]}